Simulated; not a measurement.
{"formula": "Bi5O7(NO3)", "space_group": "P2_1/c", "property": "point defect", "of": {"defect": "Cl on O's site", "site_is_one_of": [["O", "4e", 0.0692, 0.6105, 0.9789], ["O", "4e", 0.0685, 0.5302, 0.7821], ["O", "4e", 0.145, 0.7453, 0.6602], ["O", "4e", 0.1496, 0.083, 0.8171], ["O", "4e", 0.1596, 0.234, 0.6006], ["O", "4e", 0.2525, 0.641, 0.529], ["O", "4e", 0.3986, 0.1455, 0.5705], ["O", "4e", 0.4579, 0.5291, 0.7729], ["O", "4e", 0.4805, 0.7427, 0.7164], ["O", "4e", 0.4877, 0.5968, 0.2937]]}, "method": {"name": "r²SCAN supercell at one k-point, searched from several starting structures in PBEsol, corrected for its size, and set against HSE06's band edges", "program": "VASP 6.6.1, with our DFT code for the band edges and the permittivity, and pydefect 0.10.1 for the correction"}, "notes": ["The band edges are HSE06's, by our DFT code, 3.9 eV apart. Aligned by the mean electrostatic potential, HSE06's valence-band top lies 0.49 eV below r²SCAN's, and its conduction-band bottom 0.41 eV above r²SCAN's, whose gap is 3.01 eV with the supercell's settings. These values leave out spin–orbit coupling, which narrows the ground state's gap by 0.06 eV. Unless it is said below, a deep level stays put while those edges move, so its depth changes by that edge's shift.", "Only the nearest neighbours are listed, so longer bonds may be left out."], "caution": "Some of these results are doubtful; see the notes after them.", "structure": {"cell": {"a": 8.644, "b": 23.362, "c": 5.559, "beta": 108.34}, "sites": [["Bi", "4e", 0.0013, 0.2014, 0.1984], ["Bi", "4e", 0.3018, 0.5613, 0.4132], ["Bi", "4e", 0.3476, 0.6879, 0.905], ["Bi", "4e", 0.3478, 0.189, 0.8778], ["Bi", "4e", 0.3622, 0.0615, 0.4013], ["N", "4e", 0.0035, 0.0741, 0.6867], ["O", "4e", 0.0692, 0.6105, 0.9789], ["O", "4e", 0.0685, 0.5302, 0.7821], ["O", "4e", 0.145, 0.7453, 0.6602], ["O", "4e", 0.1496, 0.083, 0.8171], ["O", "4e", 0.1596, 0.234, 0.6006], ["O", "4e", 0.2525, 0.641, 0.529], ["O", "4e", 0.3986, 0.1455, 0.5705], ["O", "4e", 0.4579, 0.5291, 0.7729], ["O", "4e", 0.4805, 0.7427, 0.7164], ["O", "4e", 0.4877, 0.5968, 0.2937]], "relaxed_in": "r²SCAN", "starting_structure": "a measured one from the Crystallography Open Database"}, "values": {"stable_charges": null, "transition_levels": null, "formation_energy_with_fermi_level_at_valence_band_top_eV": null, "formation_energy_with_fermi_level_in_mid_gap_eV": null}, "ground_state": {"method": "r²SCAN", "program": "our DFT code", "energy_above_hull_meV_per_atom": 0, "magnetic_order": "none"}, "notes_on_the_results": {"notes": ["Charges from +1 to −1 were calculated, in a supercell of 128 atoms whose images lie 8.7 Å apart. There, at one mean-value k-point, away from Γ, VASP relaxed twelve defect structures with PBEsol, and then, with r²SCAN, the best at each charge that the defect held. A relaxation stops, often at its first step in the second functional, once it is predicted to gain under 4 meV more in the first or 8 meV in the second, and that gain is counted. One that runs out of steps may have up to 50 meV left. The size correction (after Kumagai and Oba) uses a static permittivity of 18 to 24 by axis. Of the ten sites that O has, only three were calculated.", "The defect's levels aren't settled, since at a charge of −1 a run didn't finish or didn't settle.", "The study goes on without counting those runs of the defect, so none of the numbers below is settled. That leaves no calculated state at a charge of −1, though one there may be stable. It may lie far lower, so any formation energy below may be far too high, and any charge beyond those that were calculated is a guess. As the Fermi level rises through the gap, the defect's charge goes from +1 to 0. (+1/0) lies 2.48 eV above the valence-band top and 1.43 eV below the conduction-band bottom: its electron traps itself on and around one N (one with 3 O neighbours). That comes from the closed shell's own orbital, counted from the band edge, which avoids the self-interaction that spreads such a carrier. This level moves with that edge, so HSE06's shift is no part of its depth. In our tests an electron that spreads this far over its neighbours came out up to 1 eV deeper than in HSE06, where that charge often wasn't stable. A missing state could only deepen the donor level.", "At a charge of +1, it has 4 Bi at 2.58 to 3.05 Å and 5 O at 2.87 to 3.11 Å, where O had 4 Bi at 2.13 to 2.78 Å and 5 O at 2.62 to 2.96 Å, and lies 0.4 Å off the site, and one O atom has moved 0.7 Å away from the defect's site. At a charge of 0 the defect has the trapped electron. 35% of its orbital is on one N, with 54% in all on three O nearby. The N's 3 bonds to O, of 1.24 to 1.29 Å, lengthen by between 0.04 and 0.07 Å. The N moves 0.21 Å out of the plane of those three.", "Formation energy, not settled: 2.87 eV with the Fermi level in mid-gap (0.91 eV at the valence-band top and 3.39 eV at the conduction-band bottom), with chemical potentials, counted from the elements at 0 K, of −1.37 eV for Cl and −0.34 eV for O, in equilibrium with N₂ gas at 1000 K and 1 bar, solid Bi₂O₃ from the Materials Project and solid Bi₂₄O₃₁Cl₁₀ from the Materials Project. By these energies the crystal can't form from N₂ and O₂ at 1000 K and 1 bar (−1.03 eV for N and −1.10 eV for O), so the growth that needs the least of those gases is taken, whether or not it is the best.", "At a charge of 0 the defect can capture a hole from the valence-band top, which frees 2.48 eV. Its luminescence isn't settled, since its levels aren't, so these numbers are only for information. The atoms then move, by 5.0 amu^½ Å in mass-weighted distance, and give 1.30 eV to phonons, so the emission peaks at 1.18 eV. Of that relaxation, 0.15 eV is the correction for the cell's size, mostly for the ions' polarisation beyond it. The motion and its forces are only those within the cell. By the forces that set off that motion, the phonons' mean energy is 83 meV, and so the Huang–Rhys factor is 16. That makes the band 0.78 eV wide at half its height in the cold, and 0.81 eV at 300 K. The two states' parabolas cross 0.27 eV up, which is the classical barrier to capture without light. Any error in HSE06's gap passes into these energies.", "At a charge of −1 at least one starting structure didn't settle, or rearranged the whole cell, and is left out. It didn't settle on every site, so a lower one may have been missed.", "The remaining notes are on the crystal's structure and ground state.", "Without spin–orbit coupling, a wide gap in r²SCAN of an oxide of Bi is typically within about 10% of the measured edge of absorption."], "on_the_method": {"known_error": "Twenty donors' levels were 0.15 eV from measured ones on average, but the seven deeper than 0.1 eV were 0.4 off and the worst 1.4; formation energies were 0.5 eV off for Schottky and Frenkel pairs, nearly all in halides, and a like calculation of neutral oxygen vacancies was 0.8 eV off."}}, "run_times": {"this_property": ["Our DFT code, r²SCAN single point, 2 runs (64 atoms): 11 s (12 k-points) and 36 s (40 k-points) on 16 vCPUs (AMD EPYC).", "Our DFT code, HSE06 single point with band energies (64 atoms, 6 k-points, bands at 1 k-point): 5.1 min on 32 vCPUs (AMD EPYC).", "Our DFT code, r²SCAN single point with band energies (64 atoms, 20 k-points, bands at 4 k-points): 26 s on 16 vCPUs (AMD EPYC).", "Our DFT code, r²SCAN DFPT Γ-point phonons, permittivity and Born charges with their ground state (64 atoms, 12 k-points, further k-points of its own for the field's response): 8.8 min on 16 vCPUs (AMD EPYC).", "Our DFT code, r²SCAN DFPT Γ-point phonons with their ground state (64 atoms, 40 k-points): 58 min on 16 vCPUs (AMD EPYC).", "pydefect, finite-size charge corrections, 23 runs: 2 to 12 s each on 4 vCPUs, summing to 1.7 min.", "Its runs, timed or not, include those on the perfect crystal, and any on an element, but not those behind its hull of competing phases."]}}